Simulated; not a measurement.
{"step": "AlBrI* → AlI* + Br*", "face": "Al₃Ti(110)", "about": "Part of a network of reactions for the thermal atomic layer deposition of Al3Ti on itself. The slab was cut from the crystal at rev-vdW-DF2's lattice (a = 3.833, c = 8.610 Å), and is 8.1 Å thick, with its lowest 57% of atoms held and Al outermost. In rev-vdW-DF2 it had the lowest surface energy of 23 endings of 9 low-index faces that aren't polar, each in its smallest cell, at chemical potentials midway between those of the film's equilibria with its two neighbouring solids. In rev-vdW-DF2's tests of this slab with Cl, CO and an adatom, a finer k-mesh than the energies' moved an energy of adsorption by up to 0.03 eV (1.9%), a wider cell (where the site was the same) by 0.007 eV (0.5%), and more held layers by 0.07 eV (4.5%), where the percentages are of those energies' mean size.", "method": "Plane-wave PAW DFT in our DFT code. rev-vdW-DF2 made the structures and vibrations, from starts that learned potentials proposed, and r²SCAN+rVV10, optB88-vdW and RPBE are single points on those structures. optB88-vdW is close kin to rev-vdW-DF2, so their agreement shows little, and RPBE has no dispersion, so it binds large fragments too weakly. A star marks what is adsorbed. Each fragment is alone in its cell on a clean face, where a film that grows is crowded and rough. Energies are electronic, with no zero-point energy unless they say so. The slab is Al66Ti18, with its lowest 48 atoms held, in a cell of 1.40 nm² by 25 Å, with a dipole correction. Its k-mesh is 2×2 shifted for structures and 3×3 shifted for energies, which are extrapolated from a Gaussian smearing of 0.2 eV. Each energy had a search for lower electronic states. rev-vdW-DF2's also tested for a magnet, and the other methods have spin only where it found one. Wavenumbers are with the slab held still, so by the reduced mass the stretch of a bond to one of its atoms is too low, by up to about half where that atom is much the lighter. Reactants and products are each at their lowest found, and apart, from runs that aren't among those timed here. Atoms count as bonded within 1.22 times the sum of their covalent radii plus 0.1 Å, and hollows of different stacking aren't told apart.", "search": "The learned potential PET-MAD began 18 scans and 40 guesses with the bonds half made, and refined the lowest, which it also tried at 24 other places. Another learned potential climbed from 32 copies of the lowest tops. DFT tried 2 of the lowest paths, and a lower one may exist. Moves between sites and conformers are taken to be faster than the step. One calculator jumped between all these structures, which is the likely cause of any warning on its trajectory's energy.", "known_errors": ["Against 15 barriers of small molecules on Ru, Rh, Ir and NiAl, derived from measurements (three are those of functionals that match molecular beams, one of them RPBE), the mean absolute error was 0.41 eV (46% of the mean size) in rev-vdW-DF2, 0.50 (55%) in r²SCAN+rVV10, 0.35 (39%) in optB88-vdW and 0.16 (18%) in RPBE. On average rev-vdW-DF2 put the 7 from the gas 0.56 eV (77%) too low, the 5 splittings on the surface 0.29 eV (31%) too low and the 3 recombinations 0.28 eV (22%) too high. In rev-vdW-DF2, 29 differences between them of over 0.2 eV (0.87 on average) were 58% off, and 86% had the right sign. So rev-vdW-DF2 missed our pass mark (0.2 eV and 25%, with differences under 50% off and 85% right in sign). RPBE met it. Trends between faces are barely tested. No measured case had a halogen, a precursor or a large ligand, or was on Mo or a silicide.", "In all 26 whole reactions that were checked against tabulated enthalpies (of metal halides, carbonyls and RuO₄), all four methods put the way from the gaseous precursor to the film too far uphill, by a mean 1.6 to 1.9 eV a molecule (47% to 57% of the mean size). Their spread doesn't show this error, and how it's shared among the steps is unknown.", "A random 162 steps were searched again on PET-MAD alone, about three times as hard and from another seed. In rev-vdW-DF2 its top was over 0.1 eV lower (about 14% of a typical barrier) in 24, and that much higher in 11. Only 10 of the lower ones were converged saddles that lead to the products, and those were at most 0.5 eV lower.", "As a test of the program alone, VASP made r²SCAN+rVV10 single points on the same structures for 1099 steps of smaller fragments without spin. Its barriers differed from our DFT code's by a mean 0.004 eV (0.6% of their mean size), and by at most 0.03."], "outcome": "The top is a saddle that was converged on DFT's forces, with a negative curvature along its mode. DFT relaxations from its two sides gave the structures before and after it. Those could stop at 0.05 eV/Å, so either may be a shelf and no true minimum.", "top_above_the_reactants_eV": {"rev-vdW-DF2": 0.35, "r²SCAN+rVV10": 0.38, "optB88-vdW": 0.33, "RPBE": 0.32, "range": "0.06 eV, 17% of their mean size (0.05 eV without RPBE)"}, "reaction_energy_eV": {"rev-vdW-DF2": 0.36, "r²SCAN+rVV10": 0.36, "optB88-vdW": 0.34, "RPBE": 0.25, "range": "0.11 eV, 34% of their mean size (0.02 eV without RPBE)", "signs": "agree"}, "rates": {"about": "By transition-state theory, at kT/h over the highest in free energy of the top and the two sides, with no tunnelling, diffusion or count of equivalent paths. Where two fragments meet, a constant is per site, and is to be multiplied by both coverages. The adsorbate's atoms vibrate harmonically on a rigid slab, with imaginary modes and those under 50 cm⁻¹ raised to that, which understates the entropy of what is loosely bound.", "°C": [200, 300, 400], "forward": {"rev-vdW-DF2_zero_point_change_to_the_top_eV": -0.01, "rev-vdW-DF2_prefactor_over_the_top_at_300_°C_per_s": "2.8e+12", "log10_rate_constant_per_s": {"rev-vdW-DF2": [8.8, 9.5, 9.9], "r²SCAN+rVV10": [8.5, 9.2, 9.7], "optB88-vdW": [9.0, 9.6, 10.0], "RPBE": [9.1, 9.7, 10.1], "range": [0.6, 0.5, 0.4], "range_without_RPBE": [0.5, 0.4, 0.3]}}, "backward": {"rev-vdW-DF2_zero_point_change_to_the_top_eV": 0.0, "rev-vdW-DF2_prefactor_over_the_top_at_300_°C_per_s": "1.9e+12", "log10_rate_constant_per_s": {"rev-vdW-DF2": [12.4, 12.4, 12.4], "r²SCAN+rVV10": [12.1, 12.1, 12.1], "optB88-vdW": [12.4, 12.4, 12.4], "RPBE": [11.6, 11.7, 11.8], "range": [0.8, 0.7, 0.6], "range_without_RPBE": [0.3, 0.3, 0.3]}}}, "in_rev-vdW-DF2": {"apart": {"AlBrI*": "Al to 4 Al and 1 Ti; Br to 1 Al; I to 1 Al", "AlI*": "Al to 4 Al and 1 Ti", "Br*": "Br to 2 Al"}, "along_the_path": {"before": {"eV_against_the_top_on_the_structures_mesh": -0.34, "parting_Al1–Br2_Å": 2.42, "bonded": "Al to 4 Al and 1 Ti; Br to 1 Al; I to 1 Al"}, "top": {"eV_against_the_top_on_the_structures_mesh": 0.0, "parting_Al1–Br2_Å": 3.2, "bonded": "Al to 4 Al and 1 Ti; Br to 2 Al"}, "after": {"eV_against_the_top_on_the_structures_mesh": -0.03, "parting_Al1–Br2_Å": 3.72, "bonded": "Al to 4 Al and 1 Ti; Br to 2 Al"}}, "at_the_top": {"bonds_to_the_slab_Å": {"Al1–Ti(s)": [2.55], "Al1–Al(s)": [2.9, 2.9, 2.9, 2.91], "Br2–Al(s)": [2.51, 2.9]}, "own_bonds_Å": {"Al1–I3": 2.51}, "bader_charge_e": -0.92, "bader_charges_e": {"Al1": 0.53, "Br2": -0.76, "I3": -0.69}, "work_function_eV": {"clean": 4.3, "with_it": 4.65}, "d_band_centre_of_the_bonded_atoms_when_clean_eV": 1.23, "largest_move_of_a_slab_atom_Å": 0.09, "wavenumbers_cm-1": "48i 16 29 37 73 113 142 173 394", "structure_Å": "Al1 0.00 0.00 1.27; Br2 2.38 -1.87 2.32; I3 -0.85 0.39 3.60; Ti(s) 0.04 -0.01 -1.28; Al(s) -1.36 -2.21 -0.02; Al(s) 1.43 2.17 -0.01; Al(s) 1.42 -2.22 0.03; Al(s) -1.36 2.20 -0.04; Al(s) 4.13 -2.15 0.02"}}, "run_times": ["a search for a fragment's poses with the learned potential PET-MAD (87 atoms): 313 s on 16 vCPUs (AMD EPYC).", "a search for a step's saddles with the learned potential PET-MAD (87 atoms): 586 s on 16 vCPUs (Intel Xeon).", "rev-vdW-DF2 search for a saddle and its ends in our DFT code, with the learned potential PET-MAD choosing the steps (87 atoms): 543 s on 16 vCPUs (Intel Xeon).", "rev-vdW-DF2 relaxation of a slab in our DFT code (84 atoms): 22 s on 16 vCPUs (AMD EPYC).", "rev-vdW-DF2 single point on a slab in our DFT code, with a search for lower electronic states, 3 runs (84 to 87 atoms): 16 to 228 s each on 16 vCPUs (AMD EPYC).", "r²SCAN+rVV10 single point on a slab in our DFT code, with a search for lower electronic states, 2 runs (84 to 87 atoms): 87 to 366 s each on 16 vCPUs (AMD EPYC, Intel Xeon).", "optB88-vdW single point on a slab in our DFT code, with a search for lower electronic states, 2 runs (84 to 87 atoms): 23 to 54 s each on 16 vCPUs (AMD EPYC, Intel Xeon).", "RPBE single point on a slab in our DFT code, with a search for lower electronic states, 2 runs (84 to 87 atoms): 21 to 39 s each on 16 vCPUs (AMD EPYC, Intel Xeon).", "searches for saddles and their ends with a learned potential, and not DFT (87 atoms): 30 s on one shared H100.", "rev-vdW-DF2 force constants of an adsorbate by finite differences in our DFT code (87 atoms): 200 s on 16 vCPUs (AMD EPYC)."]}